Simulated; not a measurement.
{"formula": "LaYCo2", "space_group": "Amm2", "property": "plasma frequency and Fermi velocity", "method": {"name": "r²SCAN", "program": "The DFT code and BoltzTraP2 26.3.1", "known_error": "In our tests on 28 metals, its plasma frequencies missed the measured ones by 13% in the median and were mostly too high, most of all in the magnets Fe and FeSn, at 1.7 and 2.6 times the measured."}, "notes": ["BoltzTraP2 interpolated the bands from 801 irreducible k-points. The sums over the Fermi surface are at 300 K, without spin–orbit coupling. The plasma frequency is Drude's, unscreened. All electrons are taken to have one mean free path λ, which isn't calculated. Correlations that make electrons heavier are left out.", "These are the figures of the magnetic order that is given, and can change much with that order.", "The remaining notes are on the crystal's structure and ground state.", "r²SCAN puts the magnetic metals Cr, Fe and Co too low in energy beside many of their compounds, so one that has been made can seem unstable, most of all where that element is among its competing phases.", "r²SCAN can give a metal moments that are too large, or that the real one lacks, and can choose the wrong order."], "caution": "Some of these results are doubtful; see the notes after them.", "values": {"plasma_frequency_eV": 1.2, "rms_fermi_velocity_1e5_m_per_s": 2.24, "resistivity_times_mean_free_path_1e-16_ohm_m2": 81.5, "lowest_plasma_frequency_eV": 1.03, "highest_plasma_frequency_eV": 1.42, "resistivity_times_mean_free_path_along_best_axis_1e-16_ohm_m2": 63.2, "resistivity_times_mean_free_path_along_worst_axis_1e-16_ohm_m2": 103}, "structure": {"cell": {"a": 3.932, "b": 4.132, "c": 11.305}, "sites": [["La", "2a", 0, 0, 0], ["Y", "2b", 0.5, 0, 0.2769], ["Co", "2a", 0, 0, 0.7012], ["Co", "2b", 0.5, 0, 0.604]], "relaxed_in": "r²SCAN", "starting_structure": "a calculated one from the Alexandria database"}, "ground_state": {"method": "r²SCAN", "program": "dft", "energy_above_hull_meV_per_atom": 90, "magnetic_order": "antiferromagnetic"}, "notes_on_the_results": {"notes": ["The plasma frequency is 1.42 eV along a, 1.12 along c and 1.03 along b, with a root mean square of 1.20. On their own k-mesh, these sums have 0.25 states per eV and atom at the Fermi level.", "The resistivity times λ is 63.2 × 10⁻¹⁶ Ω m² along a, 88.7 along c and 103 along b, with a harmonic mean of 81.5.", "In this method it has few carriers, whose number rests on a slight overlap of the bands, so these figures are only rough.", "The remaining notes are on the crystal's structure and ground state.", "In its magnetic order, a distortion strains the crystal by up to 0.6% and shifts atoms by up to 0.03 Å, which is averaged out in the structure that is given."]}, "run_times": {"this_property": ["r²SCAN single point with band energies, 6 runs (8 atoms, 480 k-points, spin-polarised): from 36 s (bands at 400 k-points) to 51 s (bands at 320 k-points) on 16 vCPUs (AMD EPYC), summing to 4.3 min.", "BoltzTraP2, band interpolation and Boltzmann transport, 3 runs (8 atoms, 12 bands): from 5 s (118 irreducible k-points) to 6 s (320 irreducible k-points) on 4 vCPUs (AMD EPYC), summing to 16 s.", "Together these used 71 vCPU-minutes."]}}